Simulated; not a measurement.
{"title": "A matched pair for the selective deposition of HfO₂: HfCl₄, with SiMe₃(NMe₂) as the inhibitor, on Cu(111) and on Al₂O₃", "precursor": "HfCl₄ [hafnium tetrachloride]", "inhibitor": "SiMe₃(NMe₂) [(dimethylamino)trimethylsilane]", "co-reactant": "H₂O [water]", "series": ["Selective deposition: HfCl₄ [hafnium tetrachloride], after each inhibitor, on two surfaces. The first is bare Cu(111), and the second is amorphous Al₂O₃ with 7.2 OH per nm²", "Selective deposition: HfCl₄ [hafnium tetrachloride], after SiMe₃(NMe₂) [(dimethylamino)trimethylsilane], on two surfaces. The first is bare Cu(111), and the second is each member in turn"], "method": "Plane-wave PAW DFT, on periodic slabs. Learned potentials quenched any glass and proposed the poses and paths, and r²SCAN+rVV10 refined the lowest, so it gives the structures, bond lengths and charges. The other functionals' energies are single points on those structures, with hybrids only where the slab has a gap. A lower pose or path may exist, and only a few sorts of first reaction were searched. On a layer those were up to three sorts at what is left of the surface, and one attack on the inhibitor.", "known_errors": "Such calculations failed our test of whether they predict a measured selectivity. A kinetic rule, which we fixed beforehand, turned their energies into a call of growth on one surface, on the other, or with no selectivity. It was right for 22 of 50 published cases (44%), where always saying “no selectivity” is right for 25. Of the 25 selective cases it got 6 and had 3 backwards, and it called 9 of the other 25 selective. Where all the functionals agreed it was right for 19 of 38. On 24 further cases it got 11, as does that same guess. This tests the slabs, the energies and that rule together, and says nothing of any one energy's accuracy. The simpler comparisons of rates that are given here weren't tested themselves, and neither they nor the methods' agreement should be read as a forecast of whether or where a film grows. Each surface is one small, ideal patch, which is taken to stay as it is. A rate is that of the most reactive site that was found, however scarce, so a face with few such sites can seem as reactive as one with many. Steps, grain boundaries, dirt, later reactions, the precursor's decomposition in the gas and the growth of nuclei are left out, so a ratio of first steps' rates isn't a film's selectivity. This method's transition states missed our check against measurements: r²SCAN+rVV10 put 18 of 19, mostly of small molecules on silicon and metals, lower against the gas than experiments do, and was off by 0.38 eV on average (76% of their mean size, or 3.7 decades in a rate at 250 °C), and rev-vdW-DF2 by 0.30 eV (59%). A second check judged r²SCAN+rVV10's mean errors by pass marks that we fixed beforehand. Its measurements are mostly of small molecules, and its desorptions mostly of weakly bound ones, near 200 K. The 55 free-energy barriers to desorption from metals were 22% off, mostly too high, which passes, but is no better than guessing one value for all (rev-vdW-DF2 was 30% off, mostly too low, and misses). Without Au and Ag r²SCAN+rVV10's error is 32%, which would miss. The 31 on bare oxides and graphite were 18% off, which passes (rev-vdW-DF2 was 29% off, and misses). The 20 prefactors of desorption were 1.5 decades off, mostly too high, which only just passes, but is no better than guessing one value for all. The 16 free-energy barriers to a first reaction on metals were 26% off, mostly too low, which misses (rev-vdW-DF2 was 26% off, mostly too low, and misses). The 14 free-energy barriers to a layer's decomposition on metals were 51% off, mostly too high, which misses, and is no better than guessing one value for all (rev-vdW-DF2 was 50% off, and misses). The worst was four times too high, in a perfect layer that left its fragments no free site, and 3 more layers gave no value. The 10 chances that a precursor reacts at a collision were 4.2 decades off, too high in 8, which misses, and is no better than guessing one value for all (rev-vdW-DF2 was 4.0 decades off, too high in 8, and misses). About half of those references are our estimates from the dose that saturates a face, whereas the calculation is for its best site. The 12 chances that H₂ or CH₄ reacts at a collision with a metal were 1.6 decades off, too high in 12, which passes (rev-vdW-DF2 was 1.0 decades off, too high in 10, and passes). The 43 full layers' densities were 27% off, which misses. On metals the outcome was right for 42 of 43 molecules that react on heating, and 18 of 27 that leave whole, which misses. Another 5 of its slowest cases hadn't ended. No rate was checked for a precursor of Mo, Ru or Hf, on a native oxide, or for any precursor on a layer. The Al₂O₃ slab isn't in its lowest form. The values here count from the slab as it was prepared, unless they say otherwise.", "definitions": "Energies are electronic ones, in eV, with no zero-point term. A binding energy, a top and a reaction energy count from the surface and the molecule apart, and are negative where they lie lower. A reaction's top is its highest saddle, or what stands in for one, and its products may lie higher still. Its barrier is that top above the whole molecule's bound state, as it's given. No barrier was searched between that state and the gas or a path's start, so the desorption barrier is taken as the binding's size. A reaction's values are those of the site where its path was followed, and its product may lie lower at another. A table of the fastest reaction's rates takes each method's own fastest at each temperature. But on a layer each reaction's way in from the gas was followed too, and gives the top where it's the harder step. A layer's loss counts from the intact layer, with any co-reactant apart. It's that of one of the better-held molecules, so a weaker one may go sooner, and the last ones later. A method that has no value for it is given r²SCAN+rVV10's in the fates. Those and the uptakes are a freshly dosed layer's, before any co-reactant. A star marks what is bound to the surface, and ·H a molecule or ligand that has taken up a hydrogen.", "rates": {"about": "Rates are by transition-state theory, from each named method's energies on r²SCAN+rVV10's structures, with a value for each temperature. The spread is the range of the methods' logarithms. rev-vdW-DF2 and optB88-vdW are close kin, so their agreement shows little. Gases are ideal, with their translation, rigid rotation, symmetry number and spin. Calculated vibrations are r²SCAN+rVV10's harmonic ones, of the whole molecule and of the surface's light atoms that it engages. A small imaginary one counts as real, and any under 50 cm⁻¹ is raised to that. Vibrations from the clean face are r²SCAN+rVV10's harmonic ones for the same sort of state without the inhibitor, so they leave out any entropy that crowding takes. Estimated vibrations come from a rule of ours, which turns a gas's rigid motions into soft vibrations and is fitted to calculated ones, so their prefactors are only typical ones. On 919 calculated states, most of them outside that fit, it misses the free energy's thermal part by 12% on average (about 13-fold in a rate at 280 °C), and by far more with bulky ligands, so it's shifted to match a like calculated state where there is one. Every site is taken to cover 0.2 nm², to match the calculated one, to ignore its neighbours and to trap each molecule that strikes it while it's empty. Desorption follows from that by detailed balance. “At once” marks a constant over kT/h, about 10¹³ s⁻¹, where this theory fails and no spread is given. A reaction's rate is how fast an unreacted site is converted for good, if that were its only reaction. A product can fall back until its by-product leaves, or until a further step uses it up, which is assumed to take a second. Only the time that a site spends unreacted is counted, so a rate can exceed that step's. A layer's group that leaves as a molecule counts as lost only once it's in the gas. An H atom that splits off an arriving molecule on a metal is assumed not to return. The rate includes the wait for a molecule, so it can't exceed the collisions, and methods that all reach that limit may still differ on the barrier. Tunnelling, other conformers and a weakly bound molecule's free gliding are left out, so the spread isn't the whole error. These are single steps on an ideal face, and not rates of growth.", "celsius": [150, 250, 350], "pressures_Pa": {"precursor": 10, "inhibitor": 100, "co-reactant": 100}}, "surfaces": {"Cu(111)": {"is": "bare Cu(111)", "work_function_eV": {"r²SCAN+rVV10": 4.93}}, "Al₂O₃": {"is": "amorphous Al₂O₃ with 7.2 OH per nm²", "note": "This is one patch of 1.1 nm² of one glass, whose sites differ from each other and from other patches'.", "slab's_band_edges_from_the_vacuum_eV": {"r²SCAN+rVV10": {"highest_filled": -6.72, "lowest_empty": -2.14}, "HSE06-D3(BJ)": {"highest_filled": -7.6, "lowest_empty": -1.92}}}}, "precursor_on_the_clean_surfaces": {"Cu(111)": {"cell": "0.88 nm², 64 atoms before the gas, 4×4 k-points and 510 eV", "whole_molecule": {"held_by": "4 bonds between its Hf and the face's Cu and 3 bonds between its Cl and the face's Cu", "shortest_distances_Å": {"its Hf to the face's Cu": 2.51, "its Cl to the face's Cu": 2.43}, "its_most_stretched_bond": "Hf–Cl, by 8%", "bader_charge_of_the_bound_molecule_e": -0.3, "binding_energy_eV": {"r²SCAN+rVV10": -1.24, "rev-vdW-DF2": -0.72, "optB88-vdW": -0.78, "spread": "0.52 eV (42%)"}, "vibrations": "calculated", "desorption": {"log10_prefactor_per_second_at_250_C": 16.5, "log10_rate_constant_per_second": {"r²SCAN+rVV10": [3.0, 5.6, 7.4], "rev-vdW-DF2": [9.2, 10.6, 11.6], "optB88-vdW": [8.5, 10.1, 11.1], "spread": [6.2, 5.0, 4.2]}}}, "fastest_reaction_by_r²SCAN+rVV10_at_250_C": {"equation": "HfCl₄ → HfCl₃* + Cl*", "doubts": ["Some of these results are doubtful; see the notes after them."], "sort": "scission of its Hf–Cl bond", "lengths_at_its_top_Å": {"Hf–Cl, parting": 2.95}, "bader_charge_of_the_gas's_atoms_at_its_end_e": -0.21, "barrier_eV": {"r²SCAN+rVV10": 0.13, "rev-vdW-DF2": 0.08, "optB88-vdW": 0.08, "spread": "0.05 eV (38%)"}, "top_eV": {"r²SCAN+rVV10": -1.11, "rev-vdW-DF2": -0.64, "optB88-vdW": -0.7, "spread": "0.47 eV (42%)"}, "reaction_energy_eV": {"r²SCAN+rVV10": -1.19, "rev-vdW-DF2": -0.71, "optB88-vdW": -0.77, "spread": "0.48 eV (40%)"}, "vibrations": "calculated", "log10_prefactor_per_second_at_250_C": 12.8, "notes_on_the_results": {"doubts": ["By r²SCAN+rVV10 at 250 °C its product mostly falls back, so its rate rests on the assumed further step, and would be higher if that is quicker, as when its parts move apart on the metal or one of them desorbs."]}}, "log10_rate_of_the_fastest_reaction_per_site_per_second": {"r²SCAN+rVV10": [0.0, -1.4, -3.1], "rev-vdW-DF2": [-4.6, -6.1, -7.0], "optB88-vdW": [-3.9, -5.5, -6.5], "spread": [4.6, 4.7, 3.9]}}, "Al₂O₃": {"cell": "1.11 nm², 111 atoms before the gas, 1×1 k-points and 540 eV", "doubts": ["Some of these results are doubtful; see the notes after them."], "whole_molecule": {"held_by": "3 bonds between its Hf and the face's O, 1 bond between its Cl and the face's Al and 2 hydrogen bonds between its Cl and the face's H", "shortest_distances_Å": {"its Hf to the face's O": 2.19, "its Cl to the face's Al": 2.37, "its Cl to the face's H": 2.22}, "its_most_stretched_bond": "Hf–Cl, by 13%", "bader_charge_of_the_bound_molecule_e": -0.18, "binding_energy_eV": {"r²SCAN+rVV10": -2.61, "rev-vdW-DF2": -2.15, "optB88-vdW": -2.37, "HSE06-D3(BJ)": -2.77, "ωB97M-V": -2.84, "spread": "0.69 eV (26%)"}, "vibrations": "calculated", "desorption": {"log10_prefactor_per_second_at_250_C": 18.3, "log10_rate_constant_per_second": {"r²SCAN+rVV10": [-11.1, -5.4, -1.6], "rev-vdW-DF2": [-5.6, -1.0, 2.0], "optB88-vdW": [-8.2, -3.1, 0.3], "HSE06-D3(BJ)": [-12.9, -6.9, -2.9], "ωB97M-V": [-13.8, -7.7, -3.5], "spread": [8.2, 6.7, 5.5]}}}, "fastest_reaction_by_r²SCAN+rVV10_at_250_C": {"equation": "O–H* + HfCl₄ → O–HfCl₃* + HCl", "doubts": ["Some of these results are doubtful; see the notes after them."], "sort": "exchange of its Cl with the face's O–H", "lengths_at_its_top_Å": {"O–H, parting": 3.24, "H–Cl, forming": 1.29, "Hf–O, forming": 2.02}, "barrier_eV": {"r²SCAN+rVV10": 0.92, "rev-vdW-DF2": 0.83, "optB88-vdW": 0.85, "HSE06-D3(BJ)": 0.89, "ωB97M-V": 0.92, "spread": "0.09 eV (10%)"}, "top_eV": {"r²SCAN+rVV10": -1.69, "rev-vdW-DF2": -1.32, "optB88-vdW": -1.52, "HSE06-D3(BJ)": -1.88, "ωB97M-V": -1.92, "spread": "0.60 eV (36%)"}, "reaction_energy_with_the_by_product_in_the_gas_eV": {"r²SCAN+rVV10": -1.43, "rev-vdW-DF2": -1.12, "optB88-vdW": -1.25, "HSE06-D3(BJ)": -1.62, "ωB97M-V": -1.66, "spread": "0.54 eV (38%)"}, "desorption_barrier_of_the_by_product_eV": {"r²SCAN+rVV10": 0.29, "rev-vdW-DF2": 0.22, "optB88-vdW": 0.28, "HSE06-D3(BJ)": 0.29, "ωB97M-V": 0.26, "spread": "0.07 eV (24%)"}, "vibrations": "calculated", "log10_prefactor_per_second_at_250_C": 14.3, "notes_on_the_results": {"doubts": ["Its saddle is very loose, or another motion's."]}}, "log10_rate_of_the_fastest_reaction_per_site_per_second": {"r²SCAN+rVV10": [3.6, 4.1, 4.1], "rev-vdW-DF2": [4.1, 4.1, 4.1], "optB88-vdW": [4.0, 4.1, 4.1], "HSE06-D3(BJ)": [3.9, 4.1, 4.1], "ωB97M-V": [3.6, 4.1, 4.1], "spread": [0.5, 0.0, 0.0]}, "other_reactions": [{"equation": "HfCl₄ → HfCl₃* + Cl*", "doubts": ["Some of these results are doubtful; see the notes after them."], "r²SCAN+rVV10": {"top_eV": -2.42, "reaction_energy_eV": -2.44}, "notes_on_the_results": {"doubts": ["At 250 °C its product mostly falls back.", "Its product is only a shoulder just past the saddle, and no settled form of it was found."]}}], "notes_on_the_results": {"doubts": ["One of the face's protons moved to, or well towards, another atom under the bound molecule. The binding includes that, and no barrier to it was searched for."]}}}, "inhibitor_on_the_clean_surfaces": {"Cu(111)": {"cell": "0.88 nm², 64 atoms before the gas, 4×4 k-points and 510 eV", "whole_molecule": {"held_by": "no bond or hydrogen bond, going by distances", "shortest_distances_Å": {"its N to the face's Cu": 2.36}, "its_most_stretched_bond": "Si–N, by 4%", "bader_charge_of_the_bound_molecule_e": 0.0, "binding_energy_eV": {"r²SCAN+rVV10": -0.93, "rev-vdW-DF2": -0.66, "optB88-vdW": -0.81, "spread": "0.27 eV (29%)"}, "vibrations": "calculated", "desorption": {"log10_prefactor_per_second_at_250_C": 18.0, "log10_rate_constant_per_second": {"r²SCAN+rVV10": [7.8, 9.7, 11.0], "rev-vdW-DF2": [11.0, 12.4, "at once"], "optB88-vdW": [9.2, 10.9, 12.0], "spread": [3.2, 2.7, null]}}}, "fastest_reaction_by_r²SCAN+rVV10_at_250_C": {"equation": "SiMe₃(NMe₂) → C₅H₁₄NSi* + H*, by C–H scission", "doubts": ["Some of these results are doubtful; see the notes after them."], "sort": "scission of one of its C–H bonds", "lengths_at_its_top_Å": {"C–H, parting": 2.1}, "bader_charge_of_the_gas's_atoms_at_its_end_e": -0.26, "barrier_eV": {"r²SCAN+rVV10": 0.96, "rev-vdW-DF2": 0.87, "optB88-vdW": 0.94, "spread": "0.09 eV (9%)"}, "top_eV": {"r²SCAN+rVV10": 0.03, "rev-vdW-DF2": 0.21, "optB88-vdW": 0.13, "spread": "0.18 eV"}, "reaction_energy_eV": {"r²SCAN+rVV10": -0.37, "rev-vdW-DF2": -0.09, "optB88-vdW": -0.17, "spread": "0.28 eV (76%)"}, "vibrations": "calculated", "log10_prefactor_per_second_at_250_C": 13.2, "notes_on_the_results": {"doubts": ["By r²SCAN+rVV10 at 250 °C its H could return within a second, so its rate holds only if that H is carried off."]}}, "log10_rate_of_the_fastest_reaction_per_site_per_second": {"r²SCAN+rVV10": [0.8, 0.7, 0.7], "rev-vdW-DF2": [-1.3, -1.0, -0.8], "optB88-vdW": [-0.3, -0.2, -0.1], "spread": [2.1, 1.7, 1.5]}, "other_reactions": [{"equation": "SiMe₃(NMe₂) → SiMe₃* + NMe₂*", "r²SCAN+rVV10": {"top_eV": 0.87, "reaction_energy_eV": -0.45}}]}, "Al₂O₃": {"cell": "1.11 nm², 111 atoms before the gas, 1×1 k-points and 540 eV", "whole_molecule": {"held_by": "1 bond between its N and the face's Al", "shortest_distances_Å": {"its N to the face's Al": 2.11}, "its_most_stretched_bond": "Si–N, by 6%", "bader_charge_of_the_bound_molecule_e": 0.01, "binding_energy_eV": {"r²SCAN+rVV10": -1.18, "rev-vdW-DF2": -1.04, "optB88-vdW": -1.27, "HSE06-D3(BJ)": -1.15, "ωB97M-V": -1.3, "spread": "0.26 eV (22%)"}, "vibrations": "calculated", "desorption": {"log10_prefactor_per_second_at_250_C": 20.1, "log10_rate_constant_per_second": {"r²SCAN+rVV10": [7.9, 10.2, 11.8], "rev-vdW-DF2": [9.6, 11.6, 12.9], "optB88-vdW": [6.8, 9.4, 11.1], "HSE06-D3(BJ)": [8.2, 10.5, 12.0], "ωB97M-V": [6.4, 9.1, 10.8], "spread": [3.2, 2.5, 2.1]}}}, "fastest_reaction_by_r²SCAN+rVV10_at_250_C": {"equation": "O–H* + SiMe₃(NMe₂) → O–SiMe₃* + HNMe₂", "doubts": ["Some of these results are doubtful; see the notes after them."], "sort": "exchange of its NMe₂ with the face's O–H", "lengths_at_its_top_Å": {"O–H, parting": 1.99, "H–N, forming": 1.04, "Si–O, forming": 2.71}, "barrier_eV": {"r²SCAN+rVV10": 0.79, "rev-vdW-DF2": 0.74, "optB88-vdW": 0.76, "HSE06-D3(BJ)": 0.78, "ωB97M-V": 0.87, "spread": "0.13 eV (16%)"}, "top_eV": {"r²SCAN+rVV10": -0.39, "rev-vdW-DF2": -0.3, "optB88-vdW": -0.51, "HSE06-D3(BJ)": -0.37, "ωB97M-V": -0.43, "spread": "0.21 eV (54%)"}, "reaction_energy_with_the_by_product_in_the_gas_eV": {"r²SCAN+rVV10": -1.04, "rev-vdW-DF2": -0.95, "optB88-vdW": -1.1, "HSE06-D3(BJ)": -1.12, "ωB97M-V": -1.07, "spread": "0.17 eV (16%)"}, "desorption_barrier_of_the_by_product_eV": {"r²SCAN+rVV10": 0.86, "rev-vdW-DF2": 0.82, "optB88-vdW": 0.94, "HSE06-D3(BJ)": 0.86, "ωB97M-V": 0.81, "spread": "0.13 eV (15%)"}, "vibrations": "calculated", "log10_prefactor_per_second_at_250_C": 13.1, "notes_on_the_results": {"doubts": ["Its saddle is very loose, or another motion's."]}}, "log10_rate_of_the_fastest_reaction_per_site_per_second": {"r²SCAN+rVV10": [1.1, 0.5, 0.1], "rev-vdW-DF2": [0.0, -0.4, -0.6], "optB88-vdW": [2.5, 1.6, 1.1], "HSE06-D3(BJ)": [0.8, 0.3, -0.1], "ωB97M-V": [1.5, 0.9, 0.4], "spread": [2.5, 2.0, 1.7]}, "other_reactions": [{"equation": "SiMe₃(NMe₂) → SiMe₃* + NMe₂*", "r²SCAN+rVV10": {"top_eV": 0.2, "reaction_energy_eV": 0.02}, "notes_on_the_results": {"doubts": ["At 250 °C its product mostly falls back."]}}]}}, "inhibitor_layers": {"Cu(111)": {"form": "a layer of SiC₅H₁₄N from SiMe₃(NMe₂), held by C–Cu bonds (SiMe₃(NMe₂) → SiC₅H₁₄N* + ½ H₂)", "height_Å": 6.2, "bonds_to_the_face": {"C–Cu": {"for_each_molecule": 1.5, "mean_Å": 2.17}, "N–Cu": {"for_each_molecule": 0.2, "mean_Å": 2.19}}, "share_of_the_face_hidden_from_above": 0.98, "widest_opening_from_above_Å": 0.5, "widest_opening_with_one_missing_Å": 5.2, "energy_of_adding_the_first_eV": {"r²SCAN+rVV10": -0.1, "rev-vdW-DF2": 0.21, "optB88-vdW": 0.15, "spread": "0.31 eV (310%)"}, "notes_on_the_results": {"doubts": ["By r²SCAN+rVV10 this form wouldn't be taken up in 100 s at 100 Pa and then stay for a second, between 100 and 300 °C, so the layer may not form.", "At 200 °C, with the inhibitor at 100 Pa and what it gives off at 0.1 Pa, this layer's free energy is about 2.2 eV a cell above that of the clean face, by r²SCAN+rVV10 and a lone molecule's thermal terms. So it would fill only with more of the inhibitor, or less of that gas."]}}, "Al₂O₃": {"form": "a layer of SiC₃H₉ from SiMe₃(NMe₂), held by Si–O bonds, in place of some of the face's H (SiMe₃(NMe₂) + H* → SiC₃H₉* + C₂H₇N)", "molecules_in_the_cell": 3, "molecules_per_nm2": 2.7, "height_Å": 3.8, "bonds_to_the_face": {"Si–O": {"for_each_molecule": 1.0, "mean_Å": 1.63}}, "share_of_the_face_hidden_from_above": 0.8, "widest_opening_from_above_Å": 3.7, "widest_opening_with_one_missing_Å": 4.5, "face's_protons_left_in_the_cell": {"O–H": 5}, "energy_of_adding_the_first_eV": {"r²SCAN+rVV10": -1.11, "rev-vdW-DF2": -0.98, "optB88-vdW": -1.13, "HSE06-D3(BJ)": -1.21, "ωB97M-V": -1.12, "spread": "0.23 eV (21%)"}, "loss_by_heat": {"equation": "C₃H₉OSi* + H* → C₃H₁₀OSi", "top_eV": {"r²SCAN+rVV10": 0.56, "rev-vdW-DF2": 0.49, "optB88-vdW": 0.5, "HSE06-D3(BJ)": 0.61, "ωB97M-V": 0.6, "spread": "0.12 eV (21%)"}, "note": "In r²SCAN+rVV10 its top is crossed far faster than this, and the rate is set by the escape of what leaves.", "reaction_energy_with_the_by_product_adsorbed_eV": {"r²SCAN+rVV10": 0.43, "rev-vdW-DF2": 0.39, "optB88-vdW": 0.38, "HSE06-D3(BJ)": 0.45, "ωB97M-V": 0.38, "spread": "0.07 eV (16%)"}, "reaction_energy_with_the_by_product_in_the_gas_eV": {"r²SCAN+rVV10": 1.61, "rev-vdW-DF2": 1.56, "optB88-vdW": 1.82, "HSE06-D3(BJ)": 1.65, "ωB97M-V": 1.65, "spread": "0.26 eV (16%)"}, "vibrations": "calculated", "log10_rate_per_molecule_per_second": {"r²SCAN+rVV10": [0.8, 4.3, 6.6], "rev-vdW-DF2": [1.3, 4.7, 7.0], "optB88-vdW": [-1.7, 2.3, 5.0], "HSE06-D3(BJ)": [0.3, 3.9, 6.3], "ωB97M-V": [0.2, 3.8, 6.3], "spread": [3.0, 2.4, 2.0]}}, "loss_by_H₂O": {"equation": "C₃H₉OSi* + H₂O → C₃H₁₀OSi + OH*", "doubts": ["Some of these results are doubtful; see the notes after them."], "top_eV": {"r²SCAN+rVV10": 0.39, "rev-vdW-DF2": 0.47, "optB88-vdW": 0.47, "HSE06-D3(BJ)": 0.58, "ωB97M-V": 0.52, "spread": "0.19 eV (49%)"}, "reaction_energy_with_the_by_product_in_the_gas_eV": {"r²SCAN+rVV10": 0.65, "rev-vdW-DF2": 0.58, "optB88-vdW": 0.78, "HSE06-D3(BJ)": 0.81, "ωB97M-V": 0.76, "spread": "0.23 eV (35%)"}, "vibrations": "calculated", "log10_rate_per_molecule_per_second": {"r²SCAN+rVV10": [-3.2, -2.3, -1.7], "rev-vdW-DF2": [-4.2, -3.1, -2.4], "optB88-vdW": [-4.2, -3.1, -2.4], "HSE06-D3(BJ)": [-5.4, -4.1, -3.2], "ωB97M-V": [-4.8, -3.6, -2.7], "spread": [2.2, 1.8, 1.5]}, "notes_on_the_results": {"doubts": ["A stretch of its way has no located saddle, and a higher one may lie there."]}}}}, "precursor_on_a_full_layer": {"Cu(111)": "It wasn't calculated, since this layer isn't shown to stay at any of these temperatures, by any of the methods.", "Al₂O₃": {"note": "These take the layer as given, though r²SCAN+rVV10 doesn't show it to stay at 150 or 250 or 350 °C.", "cell": "1.11 nm², with 147 atoms in the slab and its layer, 1×1 k-points and a cutoff of 540 eV", "doubts": ["Some of these results are doubtful; see the notes after them."], "not_searched": ["The clean face's reaction HfCl₄ → HfCl₃* + Cl* wasn't searched here."], "whole_molecule": {"held_by": "bonding of its Hf to the face's O and hydrogen bonding of its Cl to the face's H", "shortest_distances_Å": {"its Cl to the face's H": 2.54, "its Hf to the face's O": 2.31}, "height_of_its_Hf_above_the_undisturbed_layer's_highest_heavy_atom_Å": -2.6, "bader_charge_of_the_bound_molecule_e": -0.1, "binding_energy_eV": {"r²SCAN+rVV10": -1.27, "rev-vdW-DF2": -0.89, "optB88-vdW": -1.2, "HSE06-D3(BJ)": -1.39, "ωB97M-V": -1.65, "spread": "0.76 eV (60%)"}, "vibrations": "estimated", "desorption": {"log10_prefactor_per_second_at_250_C": 18.6, "log10_rate_constant_per_second": {"r²SCAN+rVV10": [3.5, 6.4, 8.4], "rev-vdW-DF2": [8.1, 10.1, 11.4], "optB88-vdW": [4.3, 7.0, 8.9], "HSE06-D3(BJ)": [2.0, 5.2, 7.4], "ωB97M-V": [-1.1, 2.7, 5.2], "spread": [9.2, 7.4, 6.2]}}}, "fastest_reaction_by_r²SCAN+rVV10_at_250_C": {"equation": "O–H* + HfCl₄ → O–HfCl₃* + HCl", "sort": "exchange of its Cl with the face's O–H", "lengths_at_its_top_Å": {"O–H, parting": 1.63, "H–Cl, forming": 1.36, "Hf–O, forming": 2.16}, "barrier_eV": {"r²SCAN+rVV10": 1.23, "rev-vdW-DF2": 1.06, "optB88-vdW": 1.09, "HSE06-D3(BJ)": 1.23, "ωB97M-V": 1.39, "spread": "0.33 eV (27%)"}, "top_eV": {"r²SCAN+rVV10": -0.04, "rev-vdW-DF2": 0.17, "optB88-vdW": -0.12, "HSE06-D3(BJ)": -0.16, "ωB97M-V": -0.27, "spread": "0.44 eV"}, "reaction_energy_with_the_by_product_in_the_gas_eV": {"r²SCAN+rVV10": -0.18, "rev-vdW-DF2": 0.01, "optB88-vdW": -0.2, "HSE06-D3(BJ)": -0.32, "ωB97M-V": -0.44, "spread": "0.45 eV (250%)"}, "desorption_barrier_of_the_by_product_eV": "The products lie under 0.1 eV higher apart than where the path ended, which may be a strained state.", "vibrations": "calculated and from the clean face and estimated", "log10_prefactor_per_second_at_250_C": 13.1}, "log10_rate_of_the_fastest_reaction_per_site_per_second": {"r²SCAN+rVV10": [-1.5, -0.9, -1.0], "rev-vdW-DF2": [-3.3, -3.0, -2.8], "optB88-vdW": [-0.1, -0.2, -0.4], "HSE06-D3(BJ)": [-1.5, 0.2, -0.1], "ωB97M-V": [-2.1, 0.8, 1.6], "spread": [3.2, 3.8, 4.4]}, "other_reactions": [{"equation": "O–[C₃H₉Si]* + HfCl₄ → O–HfCl₃* + [C₃H₉Si]Cl, where the inhibitor's group is in square brackets", "doubts": ["Some of these results are doubtful; see the notes after them."], "r²SCAN+rVV10": {"top_eV": -0.06, "reaction_energy_with_the_by_product_in_the_gas_eV": -0.84}, "notes_on_the_results": {"doubts": ["Its saddle wasn't followed down to the reactants and the products.", "Other bonds changed too, or an inhibitor was pushed up, and the energies include that."]}}], "notes_on_the_results": {"doubts": ["A proton of the surface has already moved in the bound state, from which no path was searched, so a barrier from it is an upper limit, and a rate that waits on it a lower one.", "Other bonds changed too, or an inhibitor was pushed up, and the energies include that."]}}}, "precursor_on_a_layer_with_one_molecule_missing": {"Cu(111)": "It wasn't calculated, since this layer isn't shown to stay at any of these temperatures, by any of the methods.", "Al₂O₃": {"note": "These take the layer as given, though r²SCAN+rVV10 doesn't show it to stay at 150 or 250 or 350 °C.", "cell": "1.11 nm², with 135 atoms in the slab and its layer, 1×1 k-points and a cutoff of 540 eV", "not_searched": ["The clean face's reaction HfCl₄ → HfCl₃* + Cl* wasn't searched here."], "whole_molecule": {"held_by": "bonding of its Hf to the face's O and hydrogen bonding of its Cl to the face's H", "shortest_distances_Å": {"its Cl to the face's H": 2.12, "its Hf to the face's O": 2.18}, "height_of_its_Hf_above_the_undisturbed_layer's_highest_heavy_atom_Å": -1.3, "bader_charge_of_the_bound_molecule_e": -0.06, "binding_energy_eV": {"r²SCAN+rVV10": -1.83, "rev-vdW-DF2": -1.58, "optB88-vdW": -1.89, "HSE06-D3(BJ)": -2.0, "ωB97M-V": -1.97, "spread": "0.42 eV (23%)"}, "vibrations": "estimated", "desorption": {"log10_prefactor_per_second_at_250_C": 18.4, "log10_rate_constant_per_second": {"r²SCAN+rVV10": [-3.4, 0.8, 3.6], "rev-vdW-DF2": [-0.4, 3.2, 5.6], "optB88-vdW": [-4.1, 0.2, 3.1], "HSE06-D3(BJ)": [-5.4, -0.9, 2.2], "ωB97M-V": [-5.0, -0.5, 2.5], "spread": [5.0, 4.1, 3.4]}}}, "fastest_reaction_by_r²SCAN+rVV10_at_250_C": {"equation": "O–H* + HfCl₄ → O–HfCl₃* + HCl", "doubts": ["Some of these results are doubtful; see the notes after them."], "sort": "exchange of its Cl with the face's O–H", "lengths_at_its_top_Å": {"O–H, parting": 1.52, "H–Cl, forming": 1.37, "Hf–O, forming": 2.31}, "barrier_eV": {"r²SCAN+rVV10": 0.89, "rev-vdW-DF2": 0.91, "optB88-vdW": 0.89, "HSE06-D3(BJ)": 0.98, "ωB97M-V": 0.92, "spread": "0.09 eV (10%)"}, "reaction_energy_with_the_by_product_in_the_gas_eV": {"r²SCAN+rVV10": -0.92, "rev-vdW-DF2": -0.75, "optB88-vdW": -1.02, "HSE06-D3(BJ)": -1.1, "ωB97M-V": -1.09, "spread": "0.35 eV (38%)"}, "desorption_barrier_of_the_by_product_eV": "The products lie under 0.1 eV higher apart than where the path ended, which may be a strained state.", "vibrations": "calculated and from the clean face and estimated", "log10_prefactor_per_second_at_250_C": 13.1, "notes_on_the_results": {"doubts": ["Other bonds changed too, or an inhibitor was pushed up, and the energies include that."]}}, "log10_rate_of_the_fastest_reaction_per_site_per_second": {"r²SCAN+rVV10": [2.7, 4.0, 4.1], "rev-vdW-DF2": [2.4, 3.9, 3.8], "optB88-vdW": [2.6, 4.0, 4.1], "HSE06-D3(BJ)": [1.6, 3.6, 4.0], "ωB97M-V": [2.3, 3.9, 4.1], "spread": [1.1, 0.4, 0.3]}, "other_reactions": [{"equation": "O–[C₃H₉Si]* + HfCl₄ → O–HfCl₃* + [C₃H₉Si]Cl, where the inhibitor's group is in square brackets", "r²SCAN+rVV10": {"reaction_energy_with_the_by_product_in_the_gas_eV": -0.61}}]}}, "comparison": {"about": "These are calculated steps on ideal slabs, and no forecast of whether or where a film grows, even where the methods agree. A rule that we built on such steps called 22 of 50 published cases of selective deposition rightly (44%), where always saying “no selectivity” gets 25. What follows comes from the same states as the rates above. The precursor's uptake is how often an empty site gains it for at least a second. Where the bound molecule stays that long, every collision is assumed to count, less any that a calculated saddle before that state turns back. Otherwise it's the collisions times the chance of its likeliest reaction that leaves its central atom there. It has a range where a product can fall back or carry that atom off, or where the whole molecule, if it ignored its neighbours, would fill most sites but leaves within a second, as the further step that uses that state up takes a second or no time. Where r²SCAN+rVV10 has a by-product leave within that second, its calculated exit is the further step, and gives no range. By our own criterion the inhibitor stays where a lone molecule takes the layer's form within 100 s at 100 Pa, and then can't return to the gas within a second. A form that loses an H to a metal, or an acidic one to a bare metallic nitride's N or a metal's adsorbed O (whose hop to the metal is assumed), stays instead unless it's over 0.2 eV uphill in free energy, with that H adsorbed or gone as H₂ at 0.1 Pa, and always where we lack the H's energy. The layer is then taken to be complete, unless heat removes one of its molecules, or takes one over the top of a scission on a metal (other than a β hydrogen's), within a second, which may only thin it, and the precursor then has no rate. Nor has it where a form that wouldn't last crosses such a top, or loses one of two fragments other than H, sooner than it returns to the gas. Otherwise, where no form stays the surface is taken to be clean, though a few molecules may still break there, and where only another form does, whose layer wasn't calculated, the precursor has no rate. A layer is full by our own cut-off on what a further molecule gains, and a missing molecule's site is as it was before the inhibitor came. Further bonds, cross-links and reactions of a molecule's leftover ligands are left out, and only a few sorts of loss were searched. A form that has given off a by-product is assumed not to return, though on a hydroxylated oxide it might, by taking a neighbouring OH's proton.", "the_inhibitor's_fate": {"Cu(111)": {"r²SCAN+rVV10": ["doesn't stay", "doesn't stay", "doesn't stay"], "rev-vdW-DF2": ["doesn't stay", "doesn't stay", "doesn't stay"], "optB88-vdW": ["doesn't stay", "doesn't stay", "doesn't stay"]}, "Al₂O₃": {"r²SCAN+rVV10": ["thins or decomposes", "thins or decomposes", "thins or decomposes"], "rev-vdW-DF2": ["thins or decomposes", "thins or decomposes", "thins or decomposes"], "optB88-vdW": ["stays", "thins or decomposes", "thins or decomposes"], "HSE06-D3(BJ)": ["thins or decomposes", "thins or decomposes", "thins or decomposes"], "ωB97M-V": ["thins or decomposes", "thins or decomposes", "thins or decomposes"]}}, "log10_of_the_precursor's_uptake_on_Cu(111)_over_that_on_Al₂O₃": {"without the inhibitor": {"r²SCAN+rVV10": ["-3.0 to 0.0", "-5.5 to 0.0", "-7.2 to 0.0"], "rev-vdW-DF2": ["-8.8 to 0.0", "-10.2 to 0.0", "-11.1 to -0.1"], "optB88-vdW": ["-8.1 to 0.0", "-9.6 to 0.0", "-10.6 to 0.0"], "spread": [5.8, 4.7, 3.9]}}, "at_250_C": {"the inhibitor": "By r²SCAN+rVV10, on Cu(111) the inhibitor doesn't stay, and on Al₂O₃ it thins or decomposes. On Al₂O₃ heat removes a better-held molecule of the layer in about 10^-4 s (C₃H₉OSi* + H* → C₃H₁₀OSi, +1.6 eV). What that leaves can differ from the calculated gap. On Al₂O₃ H₂O removes a better-held molecule of the layer in very roughly 10^2 s (C₃H₉OSi* + H₂O → C₃H₁₀OSi + OH*, +0.6 eV). What that leaves can differ from the calculated gap.", "without the inhibitor": "By r²SCAN+rVV10, on Cu(111) the precursor is taken up by reacting (HfCl₄ → HfCl₃* + Cl*), at about 10^-1 s⁻¹, or at about 10^4 s⁻¹ if that product, which can fall back, is used up at once. On Al₂O₃ the precursor binds by 2.6 eV and stays, and is assumed to be taken up at every collision, which is an upper limit, as any barrier on its way in is left out. Its calculated uptake is left undecided between the two by all 3 methods."}}}